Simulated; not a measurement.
{"material": "amorphous SiO₂/largely crystalline HfO₂ with an oxide layer of 75% W and 25% Yb", "family": "dipole layers between amorphous silica and largely crystalline hafnia", "design": {"dopant": "W", "codopant": "Yb", "share": 25}, "added_cations_1e14_per_cm2": {"W": 5.44, "Yb": 1.81}, "method": "Learned potentials made this structure. NEP89 quenched the two films, and PET-MAD relaxed them, and then, with every mass set to 25 u, melted the middle of the stack at 5000 K, held it at 3200 K for 4.5 ps, cooled it to 1400 K in 9 ps and then to 100 K, and relaxed it. r²SCAN in VASP at 420 eV (PAW, Γ point, dipole correction) then relaxed it for up to 12 steps, towards 0.12 eV/Å. Atoms tagged 0 stayed where the potentials put them, and those tagged 2 moved as one body. A threshold shift is the vacuum step of a blank, which is the same stack with a layer of HfO₂, less this stack's. The learned potential is poor for open 4f shells, so it melted Lu in place of Yb, and only the DFT relaxation tells the two apart. There Yb is trivalent, with its 4f electrons held in the core, so their levels are left out of the gap. Our DFT code has no PAW file of Eu, Gd or Yb with 4f in the core, so VASP calculated these cells. The undoped ones are our DFT code's.", "check_against_measurements": "This method missed its check: for six elements, differences between mean shifts were 0.32 V off, where 0.25 was allowed and predicting no change gives 0.44. That supports a large change's direction, and not its size. The other quantities are unchecked. No measured shift was compared for W. No measured shift was compared for Yb.", "limits": "There is no silicon channel, gate metal or fixed charge, and the layer was put at the interface by hand. The potentials have no explicit long-range electrostatics. PET-MAD's energies favour large dipoles more than r²SCAN's do, so it probably exaggerates differences between layers. The slab's free faces can set its gap. The melt's height is fixed by an assumed volume for each oxide, which the added thickness mostly repeats.", "note": "This is one small glass. Its step scatters from glass to glass by 0.6 to 1.2 V, depending on the layer, so only the mean of many is a prediction. A state's shares are of its weight inside VASP's PAW spheres, and another division would give other shares.", "zero_of_the_shifts": "The blank only adds HfO₂ to HfO₂, which should shift nothing, yet its vacuum step lies 0.26 ± 0.05 V from that of the stack with no layer, for an unknown cause. So the zero of these shifts is unsure by about that much, and those from the blank were mostly more negative than the measured ones. This layer's mean shift is negative from the blank and positive from the stack with no layer, so the calculation doesn't show which way it moves a threshold.", "threshold_shift_of_all_cells_V": {"mean": -0.183, "standard_error": 0.09, "cells": 126, "mean_from_the_stack_with_no_layer": 0.083}, "r2SCAN": {"vacuum_step_hafnia_less_silica_eV": -1.17, "slab_gap_eV": 3.226, "highest_filled_state_shares": {"O": 0.95, "Si": 0.0, "Hf": 0.05, "W": 0.0, "Yb": 0.0}, "lowest_empty_state_shares": {"O": 0.22, "Si": 0.0, "Hf": 0.07, "W": 0.69, "Yb": 0.02}, "threshold_shift_V": -0.35, "largest_force_left_eV_per_angstrom": 0.102, "dopants": {"W": {"effective_coordination_number": 4.24, "oxygen_bond_angstrom": 1.819, "share_of_its_oxygens_on_Si": 0.07, "share_of_its_oxygens_on_Hf": 0.59}, "Yb": {"effective_coordination_number": 5.25, "oxygen_bond_angstrom": 2.186, "share_of_its_oxygens_on_Si": 0.25, "share_of_its_oxygens_on_Hf": 0.25}}, "Si_O_Si_bridges": 46, "oxygens_on_one_Si": 4, "O_O_bonds": 0}, "structure_from_the_learned_potentials": {"cell_angstrom": [10.5, 10.5, 30.0], "elements": "O Si O Si O O O Si O O Si Si O O Si Si O Si O Si O O O O O O Si O O Si Si O Si O O O O O O O O O Si O Si Si Si Si O O O O O O O O Si Si O O O O Si Si O O Si O O O O Si O O Hf O Hf O O O O O O O Hf Hf O Hf O O O O O O O O O O O Hf O Hf O O O Hf Hf O Hf O Hf O O O O Hf O O O O O Hf Hf Hf O Hf O Hf O O O O O Hf Hf O Hf Hf Hf O Hf O Hf O O O O O O O W O W O W O O O O O O O Yb O O O W O O O W W Yb", "tags": "10011010111001110001011000111001110010000001100101111000100010110011111012112111111111122212211122222221211122212221212122211111222121122221112211111111111111111111111111111", "positions_angstrom": [[5.884, 1.125, 12.125], [8.084, 5.656, 6.446], [2.458, 1.23, 7.643], [0.346, 1.56, 11.77], [3.994, 5.997, 9.738], [4.621, 7.228, 5.351], [2.398, 3.039, 9.711], [8.967, 0.831, 7.031], [3.969, 7.096, 12.091], [5.579, 8.024, 10.246], [2.738, 3.299, 11.274], [7.81, 8.662, 6.648], [7.625, 8.585, 8.281], [8.482, 7.105, 10.416], [3.062, 6.266, 11.053], [6.473, 9.065, 9.38], [8.011, 5.58, 8.075], [2.859, 3.557, 5.613], [8.404, 7.239, 6.119], [8.618, 8.564, 11.074], [5.014, 1.647, 7.089], [8.85, 8.522, 12.72], [9.558, 2.489, 11.532], [6.356, 9.006, 6.016], [0.539, 3.223, 7.811], [4.599, 8.04, 7.815], [5.788, 2.432, 11.176], [9.057, 4.621, 10.236], [7.427, 0.768, 16.614], [5.016, 5.669, 5.765], [3.93, 6.607, 8.241], [7.424, 9.58, 10.624], [1.238, 7.39, 9.063], [2.523, 4.861, 11.643], [9.648, 1.973, 6.082], [4.716, 5.544, 7.343], [0.86, 0.836, 10.396], [10.43, 6.488, 8.799], [6.643, 5.344, 5.681], [5.637, 10.237, 8.604], [2.336, 6.854, 7.999], [2.965, 3.714, 7.225], [6.07, 1.26, 8.236], [7.026, 3.401, 11.491], [5.465, 7.696, 11.877], [10.417, 3.417, 6.292], [4.815, 8.59, 6.285], [9.198, 9.965, 13.53], [9.85, 0.458, 8.325], [9.887, 9.376, 10.623], [7.708, 0.094, 13.689], [1.69, 2.413, 12.183], [1.781, 7.14, 10.573], [3.967, 4.629, 5.018], [7.546, 1.38, 7.589], [0.984, 8.976, 8.89], [6.14, 0.002, 13.222], [3.644, 0.997, 6.5], [3.87, 9.921, 6.07], [9.304, 4.615, 6.062], [4.308, 3.004, 11.496], [1.226, 3.705, 5.31], [8.985, 5.953, 9.351], [8.608, 3.816, 11.584], [8.76, 9.914, 6.243], [3.258, 1.998, 5.254], [0.153, 10.202, 9.489], [5.584, 9.102, 12.692], [5.9, 2.114, 9.585], [8.795, 4.652, 12.923], [10.307, 0.444, 12.863], [2.073, 2.758, 8.177], [6.909, 7.808, 19.5], [3.226, 9.201, 23.16], [5.205, 9.043, 19.362], [8.527, 7.801, 21.329], [1.474, 8.087, 23.445], [10.301, 7.736, 19.502], [1.428, 2.638, 21.339], [4.772, 0.072, 20.644], [5.309, 7.248, 17.773], [8.323, 5.277, 20.975], [6.469, 5.26, 19.137], [1.583, 5.357, 20.848], [3.1, 1.262, 20.811], [3.296, 6.603, 20.853], [8.894, 1.85, 18.962], [10.224, 0.174, 24.548], [8.473, 4.271, 24.974], [4.972, 4.271, 24.982], [0.841, 2.326, 18.922], [8.476, 1.465, 24.923], [1.476, 9.525, 24.972], [4.936, 2.521, 21.317], [4.946, 5.302, 21.205], [8.588, 5.82, 18.193], [10.223, 9.201, 23.159], [8.473, 9.523, 24.974], [4.974, 6.714, 24.924], [3.225, 5.421, 24.55], [10.221, 1.424, 22.963], [3.226, 0.17, 24.551], [1.471, 6.715, 24.917], [8.085, 8.332, 17.442], [1.47, 1.467, 24.921], [10.221, 1.463, 20.74], [10.134, 6.288, 20.899], [6.605, 2.714, 19.457], [6.724, 0.172, 24.55], [3.226, 3.951, 23.159], [8.472, 2.836, 23.448], [4.987, 7.882, 21.206], [6.72, 3.952, 23.161], [3.226, 1.424, 22.968], [4.974, 9.522, 24.977], [8.227, 4.03, 19.273], [6.719, 6.675, 22.968], [1.576, 7.82, 21.351], [6.722, 9.203, 23.158], [8.485, 2.577, 21.299], [10.224, 6.673, 22.964], [8.473, 8.086, 23.448], [6.722, 5.42, 24.552], [1.416, 9.096, 19.712], [9.85, 6.635, 15.039], [8.618, 9.047, 19.574], [3.396, 5.335, 19.183], [1.408, 0.973, 17.506], [1.477, 4.273, 24.974], [3.225, 6.674, 22.966], [4.977, 1.465, 24.926], [3.166, 2.873, 19.486], [8.475, 6.712, 24.918], [4.952, 3.899, 19.698], [6.672, 6.424, 20.941], [10.225, 3.949, 23.159], [4.974, 8.084, 23.449], [1.476, 2.835, 23.447], [10.225, 5.421, 24.547], [4.831, 9.953, 17.45], [6.811, 1.221, 20.788], [1.395, 7.766, 16.838], [4.973, 2.834, 23.451], [6.722, 1.426, 22.966], [10.471, 10.19, 18.679], [2.589, 2.355, 16.585], [10.227, 4.377, 19.802], [4.966, 3.672, 17.534], [2.621, 0.161, 18.921], [7.07, 6.261, 15.849], [7.176, 6.796, 17.546], [3.17, 8.022, 19.262], [8.673, 1.811, 17.15], [9.844, 9.468, 14.951], [3.924, 3.514, 16.103], [1.565, 7.906, 14.015], [5.185, 0.161, 14.588], [8.752, 0.026, 20.947], [4.052, 8.096, 15.578], [4.836, 2.95, 14.766], [1.336, 0.076, 21.083], [1.433, 4.81, 17.832], [8.011, 6.248, 13.866], [6.878, 10.25, 19.339], [8.179, 3.512, 17.073], [3.338, 5.171, 15.766], [0.453, 7.976, 15.299], [10.253, 1.443, 16.337], [6.579, 6.745, 12.479], [2.417, 10.29, 15.996], [1.599, 4.067, 19.386], [4.138, 9.798, 15.839], [3.236, 6.626, 17.33]]}, "structure_after_r2SCAN": {"cell_angstrom": [10.5, 10.5, 30.0], "elements": "O Si O Si O O O Si O O Si Si O O Si Si O Si O Si O O O O O O Si O O Si Si O Si O O O O O O O O O Si O Si Si Si Si O O O O O O O O Si Si O O O O Si Si O O Si O O O O Si O O Hf O Hf O O O O O O O Hf Hf O Hf O O O O O O O O O O O Hf O Hf O O O Hf Hf O Hf O Hf O O O O Hf O O O O O Hf Hf Hf O Hf O Hf O O O O O Hf Hf O Hf Hf Hf O Hf O Hf O O O O O O O W O W O W O O O O O O O Yb O O O W O O O W W Yb", "tags": "10011010111001110001011000111001110010000001100101111000100010110011111012112111111111122212211122222221211122212221212122211111222121122221112211111111111111111111111111111", "positions_angstrom": [[5.938, 1.139, 11.902], [8.084, 5.656, 6.446], [2.458, 1.23, 7.643], [0.38, 1.598, 11.745], [4.003, 6.008, 9.741], [4.621, 7.228, 5.351], [2.399, 3.055, 9.705], [8.967, 0.831, 7.031], [3.99, 7.096, 12.108], [5.554, 8.052, 10.249], [2.762, 3.329, 11.258], [7.81, 8.662, 6.648], [7.625, 8.585, 8.281], [8.502, 7.107, 10.416], [3.075, 6.286, 11.06], [6.471, 9.064, 9.378], [8.011, 5.58, 8.075], [2.859, 3.557, 5.613], [8.404, 7.239, 6.119], [8.628, 8.568, 11.067], [5.014, 1.647, 7.089], [8.899, 8.552, 12.717], [9.587, 2.532, 11.556], [6.356, 9.006, 6.016], [0.539, 3.223, 7.811], [4.599, 8.04, 7.815], [5.815, 2.52, 11.09], [9.102, 4.627, 10.223], [7.441, 1.432, 16.309], [5.016, 5.669, 5.765], [3.93, 6.607, 8.241], [7.421, 9.567, 10.631], [1.239, 7.39, 9.062], [2.523, 4.883, 11.64], [9.648, 1.973, 6.082], [4.716, 5.544, 7.343], [0.868, 0.863, 10.369], [10.43, 6.488, 8.799], [6.643, 5.344, 5.681], [5.637, 10.237, 8.604], [2.336, 6.854, 7.999], [2.965, 3.714, 7.225], [6.07, 1.26, 8.236], [7.058, 3.465, 11.449], [5.459, 7.758, 11.886], [10.417, 3.417, 6.292], [4.815, 8.59, 6.285], [9.201, 10.043, 13.481], [9.85, 0.458, 8.325], [9.878, 9.404, 10.61], [7.704, 0.142, 13.561], [1.734, 2.421, 12.166], [1.798, 7.161, 10.571], [3.967, 4.629, 5.018], [7.546, 1.38, 7.589], [0.984, 8.976, 8.89], [6.145, 0.1, 13.077], [3.644, 0.997, 6.5], [3.87, 9.921, 6.07], [9.304, 4.615, 6.062], [4.34, 3.069, 11.457], [1.226, 3.705, 5.31], [8.991, 5.955, 9.344], [8.638, 3.858, 11.581], [8.76, 9.914, 6.243], [3.258, 1.998, 5.254], [0.165, 10.213, 9.481], [5.516, 9.183, 12.682], [5.904, 2.217, 9.504], [8.83, 4.72, 12.906], [10.337, 0.476, 12.818], [2.073, 2.758, 8.177], [7.088, 8.347, 19.311], [3.41, 9.722, 22.906], [5.382, 9.56, 19.14], [8.714, 8.323, 21.097], [1.658, 8.608, 23.192], [10.482, 8.291, 19.302], [1.591, 3.162, 21.089], [4.916, 0.598, 20.38], [5.476, 7.81, 17.61], [8.483, 5.805, 20.764], [6.642, 5.798, 18.898], [1.755, 5.906, 20.63], [3.276, 1.782, 20.578], [3.472, 7.138, 20.626], [8.991, 2.32, 18.723], [10.408, 0.695, 24.294], [8.657, 4.792, 24.721], [5.156, 4.792, 24.728], [0.96, 2.861, 18.706], [8.66, 1.986, 24.67], [1.66, 10.046, 24.718], [5.1, 3.043, 21.077], [5.126, 5.831, 20.972], [8.802, 6.393, 18.078], [10.407, 9.722, 22.905], [8.657, 10.044, 24.72], [5.158, 7.235, 24.671], [3.409, 5.942, 24.297], [10.405, 1.945, 22.71], [3.41, 0.691, 24.297], [1.655, 7.236, 24.663], [8.272, 8.873, 17.264], [1.654, 1.988, 24.667], [10.402, 1.93, 20.487], [10.286, 6.819, 20.661], [6.787, 3.282, 19.27], [6.908, 0.693, 24.297], [3.41, 4.472, 22.906], [8.656, 3.357, 23.195], [5.163, 8.404, 20.971], [6.904, 4.473, 22.907], [3.41, 1.945, 22.715], [5.158, 10.043, 24.724], [8.422, 4.559, 19.076], [6.903, 7.196, 22.715], [1.77, 8.354, 21.119], [6.906, 9.724, 22.905], [8.693, 3.105, 21.039], [10.408, 7.194, 22.71], [8.657, 8.608, 23.194], [6.906, 5.941, 24.299], [1.592, 9.624, 19.516], [10.031, 6.778, 14.967], [8.798, 9.595, 19.381], [3.577, 5.858, 18.983], [1.512, 1.515, 17.303], [1.661, 4.794, 24.72], [3.409, 7.195, 22.713], [5.161, 1.986, 24.673], [3.337, 3.393, 19.266], [8.659, 7.233, 24.664], [5.122, 4.424, 19.48], [6.839, 6.941, 20.715], [10.409, 4.47, 22.905], [5.158, 8.605, 23.196], [1.66, 3.356, 23.193], [10.409, 5.942, 24.294], [4.908, 10.489, 17.278], [7.008, 1.756, 20.546], [1.513, 8.161, 16.765], [5.157, 3.355, 23.197], [6.906, 1.947, 22.713], [10.595, 10.764, 18.611], [2.726, 2.837, 16.377], [10.398, 4.934, 19.582], [5.136, 4.146, 17.348], [2.726, 0.712, 18.696], [7.229, 6.714, 15.729], [7.356, 7.326, 17.412], [3.337, 8.552, 19.047], [8.758, 2.37, 16.908], [9.802, 9.635, 14.942], [4.082, 3.993, 15.913], [1.615, 8.272, 13.919], [5.201, 0.521, 14.376], [8.893, 0.559, 20.755], [4.081, 8.54, 15.472], [5.006, 3.392, 14.583], [1.536, 0.592, 20.895], [1.624, 5.294, 17.6], [8.166, 6.429, 13.781], [7.046, 10.778, 19.131], [8.409, 4.129, 16.886], [3.527, 5.67, 15.578], [0.521, 8.22, 15.237], [10.348, 1.896, 16.146], [6.639, 6.873, 12.467], [2.429, 10.754, 15.836], [1.77, 4.592, 19.186], [4.158, 10.26, 15.69], [3.422, 7.125, 17.15]]}, "run_times": ["melt and quench of 2 cells with the learned potential PET-MAD, 64 runs (173 atoms): 2,274 to 6,916 s each on 4 vCPUs (AMD EPYC, Intel Xeon).", "r²SCAN relaxation in VASP, 128 runs (173 atoms): 1,358 to 14,206 s each on 16 vCPUs (AMD EPYC, Intel Xeon).", "HSE06 single point in VASP, 4 runs (173 atoms): 2,264 to 3,886 s each on 16 vCPUs (AMD EPYC, Intel Xeon)."]}